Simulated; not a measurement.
{"material": "amorphous SiO₂/largely crystalline HfO₂ with an oxide layer of 50% Gd and 50% Ge", "family": "dipole layers between amorphous silica and largely crystalline hafnia", "design": {"dopant": "Ge", "codopant": "Gd", "share": 50}, "added_cations_1e14_per_cm2": {"Gd": 3.63, "Ge": 3.63}, "method": "Learned potentials made this structure. NEP89 quenched the two films, and PET-MAD relaxed them, and then, with every mass set to 25 u, melted the middle of the stack at 5000 K, held it at 3200 K for 4.5 ps, cooled it to 1400 K in 9 ps and then to 100 K, and relaxed it. r²SCAN in VASP at 420 eV (PAW, Γ point, dipole correction) then relaxed it for up to 12 steps, towards 0.12 eV/Å. Atoms tagged 0 stayed where the potentials put them, and those tagged 2 moved as one body. A threshold shift is the vacuum step of a blank, which is the same stack with a layer of HfO₂, less this stack's. The learned potential is poor for open 4f shells, so it melted Y in place of Gd, and only the DFT relaxation tells the two apart. There Gd is trivalent, with its 4f electrons held in the core, so their levels are left out of the gap. Our DFT code has no PAW file of Eu, Gd or Yb with 4f in the core, so VASP calculated these cells. The undoped ones are our DFT code's.", "check_against_measurements": "This method missed its check: for six elements, differences between mean shifts were 0.32 V off, where 0.25 was allowed and predicting no change gives 0.44. That supports a large change's direction, and not its size. The other quantities are unchecked. Measured with Gd alone, in other stacks: about −0.35 V from a cap of unknown dose, though +0.11 V without the gate's silicon overlayer (Caraveo-Frescas et al., Applied Physics Letters, 2012). No measured shift was compared for Ge.", "limits": "There is no silicon channel, gate metal or fixed charge, and the layer was put at the interface by hand. The potentials have no explicit long-range electrostatics. PET-MAD's energies favour large dipoles more than r²SCAN's do, so it probably exaggerates differences between layers. The slab's free faces can set its gap. The melt's height is fixed by an assumed volume for each oxide, which the added thickness mostly repeats.", "note": "This is one small glass. Its step scatters from glass to glass by 0.6 to 1.2 V, depending on the layer, so only the mean of many is a prediction. A state's shares are of its weight inside VASP's PAW spheres, and another division would give other shares.", "zero_of_the_shifts": "The blank only adds HfO₂ to HfO₂, which should shift nothing, yet its vacuum step lies 0.26 ± 0.05 V from that of the stack with no layer, for an unknown cause. So the zero of these shifts is unsure by about that much, and those from the blank were mostly more negative than the measured ones.", "threshold_shift_of_all_cells_V": {"mean": -0.28, "standard_error": 0.069, "cells": 125, "mean_from_the_stack_with_no_layer": -0.024}, "r2SCAN": {"vacuum_step_hafnia_less_silica_eV": -1.355, "slab_gap_eV": 3.35, "highest_filled_state_shares": {"O": 0.83, "Si": 0.01, "Hf": 0.01, "Gd": 0.16, "Ge": 0.0}, "lowest_empty_state_shares": {"O": 0.41, "Si": 0.0, "Hf": 0.19, "Gd": 0.07, "Ge": 0.32}, "threshold_shift_V": -0.01, "largest_force_left_eV_per_angstrom": 0.116, "dopants": {"Gd": {"effective_coordination_number": 4.67, "oxygen_bond_angstrom": 2.254, "share_of_its_oxygens_on_Si": 0.15, "share_of_its_oxygens_on_Hf": 0.75}, "Ge": {"effective_coordination_number": 3.95, "oxygen_bond_angstrom": 1.77, "share_of_its_oxygens_on_Si": 0.07, "share_of_its_oxygens_on_Hf": 0.71}}, "Si_O_Si_bridges": 46, "oxygens_on_one_Si": 4, "O_O_bonds": 0}, "structure_from_the_learned_potentials": {"cell_angstrom": [10.5, 10.5, 29.0], "elements": "O O O O O Si Si O Si Si Si Si O O O O O O Si O O O Si O Si Si O Si Si O O O O O O Si O O O O Si O O O O Si Si Si O O O Si Si Si O O O O O O O Si O O O Si O O Si Si O O Hf O O O Hf Hf O O O O Hf O O Hf O O Hf O Hf O O O Hf O O O O O Hf Hf O O O O O O O Hf O O O O O O O Hf Hf Hf Hf O O O O O Hf O O Hf Hf O O Hf Hf O O Hf Hf O Hf Hf O O Gd Ge O O O Ge O O O O O O Gd O Gd Ge Gd O O O Ge O", "tags": "0001110111010010110000111011001110100011000101001010110000100111100011111221121121211121112222111222211222222112111211222111222222121121121112211111111111111111111111", "positions_angstrom": [[0.65, 7.372, 8.516], [7.923, 1.244, 8.745], [8.606, 9.774, 5.732], [2.056, 3.102, 13.126], [2.865, 10.088, 10.756], [7.908, 6.635, 9.907], [7.054, 9.508, 6.175], [6.804, 6.711, 11.077], [8.157, 2.788, 9.059], [5.497, 6.032, 11.815], [3.577, 5.791, 7.107], [3.329, 9.838, 12.303], [9.646, 9.429, 8.04], [1.666, 3.479, 5.18], [8.906, 7.901, 10.027], [0.365, 2.667, 7.278], [0.1, 4.337, 12.009], [1.891, 6.932, 10.732], [6.63, 6.561, 6.91], [2.725, 1.775, 6.802], [2.504, 6.864, 6.508], [7.392, 6.573, 8.355], [1.455, 1.629, 12.837], [1.036, 1.354, 11.277], [6.642, 3.248, 11.552], [6.426, 0.661, 8.482], [5.741, 0.444, 9.938], [9.307, 4.1, 11.126], [10.016, 9.482, 6.472], [9.395, 3.806, 5.407], [9.48, 2.955, 9.976], [8.855, 5.374, 10.256], [4.923, 10.06, 12.332], [0.58, 0.2, 6.289], [6.103, 1.834, 12.213], [1.262, 1.297, 7.291], [8.175, 3.65, 7.72], [7.003, 2.709, 5.481], [6.831, 3.191, 9.94], [4.368, 6.297, 10.661], [0.353, 3.848, 6.131], [1.536, 0.612, 8.72], [5.041, 6.431, 7.199], [2.535, 0.476, 13.213], [3.737, 4.37, 6.361], [1.687, 7.332, 12.333], [5.783, 1.675, 5.79], [3.136, 2.977, 5.796], [8.127, 3.594, 12.139], [4.432, 2.27, 5.063], [0.012, 1.464, 13.608], [7.929, 3.869, 6.134], [2.924, 5.804, 10.145], [1.456, 0.169, 10.243], [6.676, 9.743, 7.748], [6.801, 7.912, 6.005], [5.627, 1.62, 7.425], [6.175, 0.134, 5.348], [10.238, 5.712, 16.294], [0.434, 5.36, 6.748], [0.163, 8.031, 6.055], [10.173, 8.485, 9.235], [0.334, 9.498, 10.33], [5.606, 4.396, 11.876], [2.899, 8.362, 12.767], [0.928, 6.899, 6.961], [2.892, 5.455, 8.538], [7.207, 5.324, 6.023], [6.155, 0.265, 11.521], [1.687, 4.458, 12.299], [2.503, 4.415, 10.898], [1.953, 5.858, 13.071], [5.984, 1.798, 14.754], [1.532, 0.086, 21.924], [10.276, 8.192, 23.934], [6.846, 6.459, 20.211], [6.976, 7.609, 18.296], [3.279, 1.503, 22.407], [10.286, 3.897, 19.882], [10.265, 1.21, 20.228], [6.78, 0.133, 23.879], [2.814, 5.113, 15.885], [10.277, 6.752, 22.411], [3.92, 7.783, 16.172], [5.159, 3.899, 18.121], [8.555, 5.062, 19.835], [5.028, 7.866, 22.12], [3.284, 9.138, 20.097], [1.558, 10.37, 19.818], [6.565, 8.812, 16.642], [5.028, 9.339, 23.509], [8.539, 5.338, 21.925], [3.278, 0.134, 23.88], [8.525, 7.864, 22.123], [10.264, 2.341, 18.405], [3.247, 1.194, 20.253], [6.781, 1.178, 20.282], [6.774, 8.192, 23.937], [5.028, 2.617, 22.117], [6.78, 5.382, 23.879], [5.029, 4.089, 23.508], [1.548, 5.049, 19.863], [1.56, 6.38, 18.164], [10.281, 5.383, 23.884], [3.279, 5.384, 23.882], [3.279, 8.194, 23.935], [8.54, 0.086, 21.925], [1.531, 5.336, 21.925], [10.281, 0.132, 23.882], [10.331, 7.818, 18.724], [10.394, 6.47, 20.283], [8.529, 2.615, 22.122], [3.247, 4.006, 19.912], [1.453, 1.229, 18.3], [4.891, 0.164, 15.292], [1.528, 7.864, 22.124], [8.773, 9.008, 18.133], [3.257, 7.822, 18.509], [3.277, 6.754, 22.409], [6.776, 6.753, 22.411], [1.529, 9.339, 23.51], [7.97, 1.27, 14.293], [9.95, 1.728, 16.353], [1.323, 3.822, 17.86], [5.033, 0.09, 21.924], [10.28, 2.942, 23.932], [8.529, 9.338, 23.509], [6.777, 2.943, 23.933], [1.531, 2.615, 22.12], [1.531, 4.088, 23.509], [8.481, 10.32, 19.864], [3.281, 2.942, 23.934], [4.338, 9.504, 17.978], [5.088, 5.161, 19.728], [6.778, 1.505, 22.409], [10.265, 9.18, 20.17], [8.494, 1.205, 18.414], [8.532, 4.088, 23.509], [4.963, 10.41, 19.807], [6.686, 9.166, 19.615], [6.698, 2.486, 18.45], [10.28, 1.501, 22.408], [5.03, 5.339, 21.923], [6.889, 3.94, 19.951], [3.306, 2.534, 18.342], [8.608, 4.903, 16.359], [9.185, 9.323, 14.895], [7.14, 5.831, 16.328], [8.853, 3.9, 14.899], [1.366, 5.226, 16.732], [3.219, 6.494, 20.188], [6.852, 1.866, 16.51], [7.546, 10.092, 11.818], [5.092, 6.724, 18.359], [8.6, 3.859, 17.859], [5.251, 6.464, 13.325], [8.278, 10.384, 16.364], [1.478, 8.907, 18.27], [9.39, 9.627, 12.907], [4.873, 9.241, 16.293], [4.941, 5.656, 15.31], [5.091, 1.314, 18.391], [5.224, 3.522, 14.842], [8.687, 6.496, 18.395], [9.361, 2.229, 14.79], [0.285, 7.987, 12.641]]}, "structure_after_r2SCAN": {"cell_angstrom": [10.5, 10.5, 29.0], "elements": "O O O O O Si Si O Si Si Si Si O O O O O O Si O O O Si O Si Si O Si Si O O O O O O Si O O O O Si O O O O Si Si Si O O O Si Si Si O O O O O O O Si O O O Si O O Si Si O O Hf O O O Hf Hf O O O O Hf O O Hf O O Hf O Hf O O O Hf O O O O O Hf Hf O O O O O O O Hf O O O O O O O Hf Hf Hf Hf O O O O O Hf O O Hf Hf O O Hf Hf O O Hf Hf O Hf Hf O O Gd Ge O O O Ge O O O O O O Gd O Gd Ge Gd O O O Ge O", "tags": "0001110111010010110000111011001110100011000101001010110000100111100011111221121121211121112222111222211222222112111211222111222222121121121112211111111111111111111111", "positions_angstrom": [[0.65, 7.372, 8.516], [7.923, 1.244, 8.745], [8.606, 9.774, 5.732], [2.094, 3.045, 13.116], [2.896, 9.985, 10.713], [7.941, 6.601, 9.892], [7.054, 9.508, 6.175], [6.841, 6.603, 11.062], [8.165, 2.787, 9.058], [5.526, 5.961, 11.804], [3.577, 5.791, 7.107], [3.39, 9.756, 12.255], [9.646, 9.429, 8.04], [1.666, 3.479, 5.18], [8.915, 7.886, 10.033], [0.365, 2.667, 7.278], [0.125, 4.3, 12.014], [1.938, 6.883, 10.723], [6.63, 6.561, 6.91], [2.725, 1.775, 6.802], [2.504, 6.864, 6.508], [7.392, 6.573, 8.355], [1.542, 1.559, 12.804], [1.14, 1.33, 11.241], [6.654, 3.221, 11.547], [6.426, 0.661, 8.482], [5.697, 0.456, 9.907], [9.332, 4.094, 11.121], [10.016, 9.482, 6.472], [9.395, 3.806, 5.407], [9.482, 2.928, 9.988], [8.925, 5.36, 10.213], [4.979, 10.007, 12.28], [0.58, 0.2, 6.289], [6.194, 1.763, 12.182], [1.262, 1.297, 7.291], [8.175, 3.65, 7.72], [7.003, 2.709, 5.481], [6.838, 3.194, 9.933], [4.399, 6.236, 10.657], [0.353, 3.848, 6.131], [1.536, 0.612, 8.72], [5.041, 6.431, 7.199], [2.63, 0.41, 13.164], [3.737, 4.37, 6.361], [1.761, 7.265, 12.325], [5.783, 1.675, 5.79], [3.136, 2.977, 5.796], [8.125, 3.629, 12.122], [4.432, 2.27, 5.063], [0.112, 1.322, 13.548], [7.929, 3.869, 6.134], [2.952, 5.75, 10.141], [1.503, 0.124, 10.223], [6.676, 9.743, 7.748], [6.801, 7.912, 6.005], [5.627, 1.62, 7.425], [6.175, 0.134, 5.348], [10.414, 5.422, 16.142], [0.434, 5.36, 6.748], [0.163, 8.031, 6.055], [10.173, 8.48, 9.232], [0.348, 9.484, 10.329], [5.57, 4.32, 11.881], [2.99, 8.283, 12.747], [0.928, 6.899, 6.961], [2.892, 5.455, 8.538], [7.207, 5.324, 6.023], [6.186, 0.217, 11.45], [1.716, 4.399, 12.288], [2.516, 4.356, 10.876], [2.019, 5.791, 13.064], [6.117, 1.539, 14.618], [1.715, -0.315, 21.735], [10.459, 7.79, 23.745], [7.025, 6.087, 20.01], [7.152, 7.203, 18.097], [3.462, 1.101, 22.218], [10.449, 3.523, 19.748], [10.442, 0.825, 20.068], [6.964, -0.268, 23.69], [3.0, 4.718, 15.818], [10.46, 6.35, 22.222], [3.974, 7.479, 16.081], [5.376, 3.566, 17.955], [8.727, 4.68, 19.68], [5.211, 7.464, 21.931], [3.466, 8.76, 19.94], [1.737, 9.997, 19.644], [6.65, 8.427, 16.491], [5.212, 8.938, 23.32], [8.722, 4.936, 21.736], [3.461, -0.268, 23.691], [8.708, 7.462, 21.934], [10.429, 1.973, 18.272], [3.423, 0.815, 20.062], [6.959, 0.793, 20.129], [6.958, 7.79, 23.748], [5.211, 2.216, 21.928], [6.963, 4.981, 23.69], [5.212, 3.687, 23.319], [1.707, 4.668, 19.695], [1.734, 6.02, 18.029], [10.464, 4.981, 23.695], [3.462, 4.982, 23.693], [3.462, 7.792, 23.746], [8.722, -0.316, 21.736], [1.714, 4.934, 21.736], [10.464, -0.27, 23.693], [10.497, 7.457, 18.572], [10.573, 6.095, 20.112], [8.712, 2.213, 21.933], [3.412, 3.647, 19.682], [1.599, 0.86, 18.143], [5.073, -0.128, 15.179], [1.711, 7.463, 21.935], [8.92, 8.618, 17.966], [3.42, 7.47, 18.353], [3.46, 6.352, 22.22], [6.959, 6.352, 22.222], [1.712, 8.937, 23.321], [8.093, 1.027, 14.13], [10.081, 1.446, 16.244], [1.421, 3.47, 17.708], [5.216, -0.311, 21.735], [10.463, 2.54, 23.743], [8.712, 8.936, 23.32], [6.96, 2.542, 23.744], [1.714, 2.213, 21.931], [1.714, 3.686, 23.32], [8.633, 9.937, 19.69], [3.464, 2.541, 23.745], [4.442, 9.204, 17.83], [5.247, 4.8, 19.549], [6.961, 1.103, 22.22], [10.419, 8.813, 19.996], [8.654, 0.858, 18.283], [8.715, 3.686, 23.32], [5.14, 10.043, 19.631], [6.839, 8.809, 19.403], [6.886, 2.144, 18.313], [10.463, 1.1, 22.219], [5.213, 4.937, 21.734], [7.06, 3.57, 19.821], [3.485, 2.161, 18.096], [8.772, 4.663, 16.321], [9.243, 9.039, 14.723], [7.299, 5.61, 16.299], [8.903, 3.665, 14.841], [1.519, 4.882, 16.601], [3.404, 6.112, 20.023], [7.018, 1.607, 16.352], [7.567, 10.011, 11.664], [5.247, 6.368, 18.183], [8.752, 3.526, 17.749], [5.338, 6.405, 13.32], [8.331, 10.031, 16.228], [1.646, 8.534, 18.14], [9.444, 9.567, 12.759], [4.972, 8.924, 16.151], [5.089, 5.397, 15.248], [5.308, 0.963, 18.234], [5.361, 3.25, 14.728], [8.89, 6.107, 18.232], [9.434, 2.008, 14.731], [0.365, 7.926, 12.596]]}, "run_times": ["melt and quench of 2 cells with the learned potential PET-MAD, 64 runs (166 atoms): 2,104 to 4,694 s each on 4 vCPUs (AMD EPYC, Intel Xeon).", "r²SCAN relaxation in VASP, 128 runs (166 atoms): 551 to 18,823 s each on 16 vCPUs (AMD EPYC, Intel Xeon).", "HSE06 single point in VASP, 4 runs (166 atoms): 1,430 to 2,333 s each on 16 vCPUs (AMD EPYC, Intel Xeon)."]}